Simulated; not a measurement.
{"formula": "YIrO5", "space_group": "C2/c", "property": "surface energy and work function", "of": {"face": "(1 1 0)", "termination": "Y, with O at 1.16 Å beneath it as cut"}, "method": {"name": "r²SCAN on a slab", "program": "dft"}, "notes": ["The cut isn't flat, but goes round some atoms.", "The cut breaks 20.9 Y–O (2.31 to 2.38 Å) bonds per nm², for the two new faces together.", "The slab is bare and stoichiometric. A learned potential (PET-OMat) chose its cut and starting positions, from which r²SCAN relaxed it, with its middle held.", "The values leave out spin–orbit coupling."], "caution": "Some of these results are doubtful; see the notes after them.", "values": {"surface_energy_J_per_m2": null, "work_function_eV": null}, "structure": {"cell": {"a": 8.935, "b": 6.467, "c": 7.369, "beta": 114.21}, "sites": [["Y", "4e", 0, 0.4595, 0.25], ["Ir", "4a", 0, 0, 0], ["O", "4e", 0, 0.1008, 0.25], ["O", "8f", 0.0141, 0.2964, 0.9686], ["O", "8f", 0.2168, 0.0178, 0.6125]], "relaxed_in": "r²SCAN", "starting_structure": "a calculated one from the Alexandria database", "slab": {"atoms": 42, "thickness_A": 15.2, "surface_cell": {"a": 5.52, "b": 7.37, "gamma": 70.6}}}, "ground_state": {"method": "r²SCAN", "program": "dft", "energy_above_hull_meV_per_atom": 135, "magnetic_order": "none"}, "notes_on_the_results": {"notes": ["More than 3.5 Å below the face, neighbouring atoms move 0.9 Å against each other as the slab relaxes, so it may no longer be a piece of this crystal. So its figures are unreliable, and none is given as a value.", "The remaining notes are on the crystal's structure and ground state.", "Spin–orbit coupling takes the ground state's density of states at the Fermi level from 0.43 to 0.32 per eV per atom."], "on_the_method": {"known_error": "None applies, since it gives no value."}}, "run_times": {"this_property": ["The learned potential PET-OMat, first guess at the structure, which DFT may not use (14 atoms): 8 s on 4 vCPUs (AMD EPYC).", "The learned potential PET-OMat, screening and relaxations of candidate slabs, 3 runs (at most 112 atoms): from 2.1 min (1 face) to 14 min (15 faces) on 16 vCPUs, summing to 20 min.", "r²SCAN relaxation in a fixed cell, 6 runs (cell with vacuum): from 32 s (28 atoms, 49 k-points, 6 steps) to 2.6 min (84 atoms, 20 k-points, 10 steps) on 16 vCPUs, summing to 11 min.", "r²SCAN single point, 2 runs: 2.8 min (14 atoms, 1,152 k-points) and 3.2 min (42 atoms, 72 k-points, cell with vacuum) on 4 vCPUs (Intel Xeon 6975P-C).", "r²SCAN single point, 8 runs: from 18 s (14 atoms, 10×10×10 k-mesh) to 3.4 min (84 atoms, 40 k-points, cell with vacuum) on 16 vCPUs, summing to 11 min.", "r²SCAN single point (14 atoms, 1,040 k-points): 4 s on one H100 GPU.", "Together these used 12 vCPU-hours and 4 s of an H100.", "These runs were for 6 cuts of its faces together."]}}